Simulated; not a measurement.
{"formula": "NbCo9Al2", "space_group": "P4/mmm", "property": "plasma frequency and Fermi velocity", "method": {"name": "r²SCAN", "program": "The DFT code and BoltzTraP2 26.3.1", "known_error": "In our tests on 28 metals, its plasma frequencies missed the measured ones by 13% in the median and were mostly too high, most of all in the magnets Fe and FeSn, at 1.7 and 2.6 times the measured."}, "notes": ["BoltzTraP2 interpolated the bands from 147 irreducible k-points. The sums over the Fermi surface are at 300 K, without spin–orbit coupling. The plasma frequency is Drude's, unscreened. All electrons are taken to have one mean free path λ, which isn't calculated. Correlations that make electrons heavier are left out.", "These are the figures of the magnetic order that is given, and can change much with that order.", "The remaining notes are on the crystal's structure and ground state.", "r²SCAN puts the magnetic metals Cr, Fe and Co too low in energy beside many of their compounds, so one that has been made can seem unstable, most of all where that element is among its competing phases.", "r²SCAN can give a metal moments that are too large, or that the real one lacks, and can choose the wrong order."], "caution": "The crystal's structure or ground state is in some doubt; see the notes after the results.", "values": {"plasma_frequency_eV": 3.87, "rms_fermi_velocity_1e5_m_per_s": 3.35, "resistivity_times_mean_free_path_1e-16_ohm_m2": 12.2, "lowest_plasma_frequency_eV": 2.15, "highest_plasma_frequency_eV": 4.49, "resistivity_times_mean_free_path_along_best_axis_1e-16_ohm_m2": 9.43, "resistivity_times_mean_free_path_along_worst_axis_1e-16_ohm_m2": 30.2, "spin_polarisation_of_current_percent": 43}, "structure": {"cell": {"a": 4.011, "c": 8.791}, "sites": [["Nb", "1a", 0, 0, 0], ["Co", "1c", 0.5, 0.5, 0], ["Co", "2e", 0, 0.5, 0.5], ["Co", "2h", 0.5, 0.5, 0.338], ["Co", "4i", 0, 0.5, 0.178], ["Al", "2g", 0, 0, 0.3402]], "relaxed_in": "r²SCAN", "starting_structure": "a guess, made by putting other elements into another crystal's structure, and relaxing or resizing it with learned potentials"}, "ground_state": {"method": "r²SCAN", "program": "dft", "energy_above_hull_meV_per_atom": 89, "magnetic_order": "ferromagnetic"}, "notes_on_the_results": {"notes": ["The plasma frequency is 4.49 eV in the ab plane and 2.15 along c, with a root mean square of 3.87.", "The resistivity times λ is 9.43 × 10⁻¹⁶ Ω m² in the ab plane and 30.2 along c, with a harmonic mean of 12.2.", "The mean plasma frequency is 3.27 eV for the majority spin and 2.07 eV for the minority spin, which add in squares. In these sums the two spins have 0.28 and 0.32 states per eV and atom, with root-mean-square velocities of 4.16 and 2.44 × 10⁵ m/s. With one relaxation time, the current's spin polarisation is 43%, in favour of the majority spin.", "The remaining notes are on the crystal's structure and ground state.", "The crystal's relaxation moved far from the starting structure."]}, "run_times": {"this_property": ["r²SCAN single point with band energies, 3 runs (12 atoms, 576 k-points, spin-polarised): from 24 s (bands at 65 k-points) to 50 s (bands at 320 k-points) on 16 vCPUs (Intel Xeon), summing to 1.8 min.", "BoltzTraP2, band interpolation and Boltzmann transport, 2 runs (12 atoms, 18 bands): 10 s (147 irreducible k-points) and 13 s (65 irreducible k-points) on 4 vCPUs (Intel Xeon).", "Together these used 30 vCPU-minutes."]}}